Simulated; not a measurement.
{"formula": "Pr2SbO5F", "space_group": "P2_1/c", "property": "refractive index and optical absorption", "method": {"name": "r²SCAN by independent particles, moved to HSE06's gap, without excitons, local fields, phonons or spin–orbit coupling", "program": "our DFT code", "known_error": "We have no test with 4f electrons held in the core, and in our tests on 54 other crystals with direct gaps over 1.2 eV, it missed the refractive index measured below the gap by 3% on average."}, "notes": ["If p, d or f levels of Sb form a band edge, spin–orbit coupling mixes them, which can brighten a weak or forbidden transition, though not one that parity forbids, and can shrink the spread between polarisations. The 4f electrons of Pr are held in the core, so every transition from or to them is missing, and the real crystal can absorb light below these onsets.", "The remaining notes are on the crystal's structure and ground state.", "Pr is calculated as trivalent, with its 4f electrons held in the core, so their moment and levels are left out. Its PAW file is pslibrary's, regenerated with an added f projector that was set by agreement with VASP.", "Pr's filled 4f level can really lie above the anions' bands, and narrow the gap greatly.", "The gap in r²SCAN is usually too narrow, unless a real 4f level lies inside it.", "The ground state's values with spin–orbit coupling are our DFT code's without it, plus the changes that VASP finds in r²SCAN, since our DFT code can't add it with our PAW files that hold 4f electrons in the core."], "structure": {"cell": {"a": 7.041, "b": 6.637, "c": 11.98, "beta": 122.08}, "sites": [["Pr", "4e", 0.0302, 0.2194, 0.4116], ["Pr", "4e", 0.4106, 0.0909, 0.2856], ["Sb", "4e", 0.2891, 0.6465, 0.4278], ["O", "4e", 0.0126, 0.0688, 0.2129], ["O", "4e", 0.2295, 0.5479, 0.5622], ["O", "4e", 0.2719, 0.5809, 0.9793], ["O", "4e", 0.35, 0.7341, 0.292], ["O", "4e", 0.3772, 0.1504, 0.9264], ["F", "4e", 0.2206, 0.1163, 0.6441]], "relaxed_in": "r²SCAN", "starting_structure": "a calculated one from the Materials Project"}, "values": {"refractive_index_at_long_wavelengths": 1.95, "electronic_permittivity": 3.81, "refractive_index_at_589_nm": 1.98, "refractive_index_at_589_nm_by_polarisation": {"at 12° from a": 1.97, "along b": 1.98, "at 44° from c": 2.0}, "birefringence_at_long_wavelengths": 0.028, "birefringence_at_589_nm": 0.029, "abbe_number": 46, "onset_of_direct_absorption_at_1_per_μm_eV": 5.84, "onset_above_band_gap_eV": 0.25, "onset_of_direct_absorption_at_10_per_μm_eV": 6.06, "direct_absorption_at_589_nm_per_μm": 0, "efficiency_of_an_ideal_solar_cell_0.5_μm_thick_by_direct_absorption_percent": 0.0}, "ground_state": {"method": "r²SCAN", "program": "our DFT code", "energy_above_hull_meV_per_atom": 0, "magnetic_order_without_4f_moments": "none"}, "notes_on_the_results": {"notes": ["Every transition is moved up by 1.04 eV, which makes the least direct gap 5.66 eV, as in HSE06. The band gap in HSE06 is 5.59 eV, and without phonons nothing is absorbed between the two.", "The transition across r²SCAN's least direct gap, at Γ, is weak: its Kane energy 2|p|²/m is 0.07 eV, as a mean over polarisations. The first transition at that point whose mean Kane energy is 1 eV or more lies 0.21 eV higher.", "Some polarisation reaches 1 per μm at 5.79 eV, and at 5.88 eV all of them do, a spread of 0.09 eV. The first polarisation lies at 49° from c and the last at 27° from c, 76° apart.", "Up to 13 eV, the mean ε₂, smoothed by 0.1 eV, has a peak of 6.0 at 10.3 eV.", "The onsets share the error of HSE06's gap. In our tests on crystals other than halides to which it gave 4 to 6 eV, HSE06 missed 14 measured band gaps by 0.4 eV on average, nearly always too narrow, and 28 edges of absorption by as much, either way.", "The remaining notes are on the crystal's structure and ground state.", "The crystal's relaxation began in space group P2_1 with 36 atoms in the primitive cell, and ended within 0.03 Å of the higher symmetry of space group P2_1/c."]}, "run_times": {"this_property": ["Our DFT code, HSE06 single point with band energies (36 atoms, 12 k-points, bands at 6 k-points): 8.5 min on 16 vCPUs (AMD EPYC).", "Our DFT code, r²SCAN single point with independent-particle optics (36 atoms, 36 k-points, 18-point k-mesh for the optics, 292 bands, k·p interpolation between the k-points): 63 s on 16 vCPUs (AMD EPYC).", "Our DFT code, r²SCAN single point with independent-particle optics (36 atoms, 36 k-points, 1 k-point for the optics, 106 empty bands): 44 s on 16 vCPUs (AMD EPYC).", "Together these used 2.7 vCPU-hours."]}}